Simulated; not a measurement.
{"formula": "Fe6GeSi", "space_group": "P4/mmm", "property": "surface energy and work function", "of": {"face": "(1 0 0)", "terminations": ["Fe3Si, with Fe3Ge at 2.08 Å beneath it as cut", "Fe3Ge, with Fe3Si at 2.08 Å beneath it as cut"]}, "method": {"name": "r²SCAN on a slab", "program": "dft", "known_error": "In our r²SCAN tests on four faces of Fe and Ni, work functions were 0.25 to 1.0 eV too low, and Fe's mean surface energy matched measurement; other magnets' are untested."}, "notes": ["The slab was started in the crystal's magnetic order, and no other was tried at the face.", "The surface stress is rough: in our test on one face of a metal, it went from 0.8 to 1.9 N/m with the mesh and the thickness.", "The moments are sizes, for each element's outermost atoms, however deep those lie. Each is within a sphere whose radius is about 0.4 of its atom's shortest bond, so a change in that bond at the face changes the value by that alone.", "The cut breaks 17.9 Fe–Fe (2.45 to 2.50 Å), 17.9 Fe–Ge (2.50 to 2.95 Å) and 9.0 Fe–Si (2.45 Å) bonds per nm², for the two new faces together.", "The slab's two sides differ, so its energy and stress are their means, and any pair of numbers is in the order of the terminations.", "The slab is bare and stoichiometric. A learned potential (PET-OMat) chose its cut and starting positions, from which r²SCAN relaxed it, with its middle held. A reconstruction may have been missed, and no other thickness was tried.", "The remaining notes are on the crystal's structure and ground state.", "r²SCAN puts the magnetic metals Cr, Fe and Co too low in energy beside many of their compounds, so one that has been made can seem unstable, most of all where that element is among its competing phases.", "r²SCAN can give a metal moments that are too large, or that the real one lacks, and can choose the wrong order."], "caution": "The crystal's structure or ground state is in some doubt; see the notes after the results.", "values": {"mean_surface_energy_J_per_m2": 1.82, "work_function_eV": [4.68, 4.68], "mean_tensile_surface_stress_averaged_over_directions_N_per_m": 1.9, "outer_atoms_move_out_from_slab_middle_A": [{"Fe": {"least": -0.14, "greatest": 0.07}, "Si": -0.01}, {"Fe": -0.06, "Ge": 0.2}], "moment_within_spheres_of_topmost_atoms_μB": [{"Fe": 2.8}, {"Fe": 2.76}], "their_moment_within_spheres_in_the_crystal_μB": [{"Fe": {"least": 2.38, "greatest": 2.74}}, {"Fe": 2.47}]}, "structure": {"cell": {"a": 4.167, "c": 5.363}, "sites": [["Fe", "1a", 0, 0, 0], ["Fe", "1d", 0.5, 0.5, 0.5], ["Fe", "4i", 0, 0.5, 0.2419], ["Ge", "1b", 0, 0, 0.5], ["Si", "1c", 0.5, 0.5, 0]], "relaxed_in": "r²SCAN", "starting_structure": "a calculated one from the Open Quantum Materials Database", "slab": {"atoms": 24, "thickness_A": 12.5, "surface_cell": {"a": 4.17, "b": 5.36, "gamma": 90.0}}}, "ground_state": {"method": "r²SCAN", "program": "dft", "energy_above_hull_meV_per_atom": 40, "magnetic_order": "ferromagnetic"}, "notes_on_the_results": {"notes": ["The remaining notes are on the crystal's structure and ground state.", "Another structure of this formula, one built by analogy with a form of Ni₆GeSi, in space group P4/mmm too but with its atoms arranged differently, lies 32 meV per atom below the crystal."]}, "run_times": {"this_property": ["The learned potential PET-OMat, first guess at the structure, which DFT may not use (8 atoms): 8 s on 4 vCPUs (Intel Xeon).", "The learned potential PET-OMat, screening and relaxations of candidate slabs, 4 runs (at most 96 atoms): from 20 s (1 face) to 1.7 min (13 faces) on 16 vCPUs (Intel Xeon), summing to 3.2 min.", "r²SCAN relaxation in a fixed cell, 6 runs (spin-polarised, cell with vacuum): from 21 s (16 atoms, 81 k-points, 4 steps) to 6.6 min (64 atoms, 30 k-points, 8 steps) on 16 vCPUs, summing to 15 min.", "r²SCAN single point, 11 runs (spin-polarised): from 14 s (8 atoms, 13×13×13 k-mesh) to 3.6 min (64 atoms, 56 k-points, cell with vacuum) on 16 vCPUs, summing to 16 min.", "Together these used 9.1 vCPU-hours.", "These runs were for 6 cuts of its faces together."]}}